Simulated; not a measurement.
{"formula": "Y2Mg3In", "space_group": "Fmmm", "property": "plasma frequency and Fermi velocity", "method": {"name": "r²SCAN", "program": "The DFT code and BoltzTraP2 26.3.1", "known_error": "In our tests on 28 metals, its plasma frequencies missed the measured ones by 13% in the median and were mostly too high, most of all in the magnets Fe and FeSn, at 1.7 and 2.6 times the measured."}, "notes": ["BoltzTraP2 interpolated the bands from 6293 irreducible k-points. The sums over the Fermi surface are at 300 K, without spin–orbit coupling. The plasma frequency is Drude's, unscreened. All electrons are taken to have one mean free path λ, which isn't calculated. Correlations that make electrons heavier are left out.", "These are the figures of the magnetic order that is given, and can change much with that order."], "caution": "The crystal's structure or ground state is in some doubt; see the notes after the results.", "values": {"plasma_frequency_eV": 3.55, "rms_fermi_velocity_1e5_m_per_s": 4.31, "resistivity_times_mean_free_path_1e-16_ohm_m2": 18.0, "lowest_plasma_frequency_eV": 2.62, "highest_plasma_frequency_eV": 4.66, "resistivity_times_mean_free_path_along_best_axis_1e-16_ohm_m2": 11.1, "resistivity_times_mean_free_path_along_worst_axis_1e-16_ohm_m2": 29.1, "spin_polarisation_of_current_percent": -11}, "structure": {"cell": {"a": 7.023, "b": 10.118, "c": 17.474}, "sites": [["Y", "8f", 0.25, 0.25, 0.25], ["Y", "8g", 0.2491, 0, 0], ["Mg", "8i", 0, 0, 0.3325], ["Mg", "16m", 0, 0.2479, 0.0832], ["In", "8i", 0, 0, 0.1658]], "relaxed_in": "r²SCAN", "starting_structure": "a calculated one from the Alexandria database"}, "ground_state": {"method": "r²SCAN", "program": "dft", "energy_above_hull_meV_per_atom": 52, "magnetic_order": "ferromagnetic"}, "notes_on_the_results": {"notes": ["The plasma frequency is 4.66 eV along a, 3.03 along b and 2.62 along c, with a root mean square of 3.55.", "The resistivity times λ is 11.1 × 10⁻¹⁶ Ω m² along a, 23.6 along b and 29.1 along c, with a harmonic mean of 18.0.", "The mean plasma frequency is 2.37 eV for the majority spin and 2.64 eV for the minority spin, which add in squares. In these sums the two spins have 0.36 and 0.31 states per eV and atom, with root-mean-square velocities of 3.91 and 4.72 × 10⁵ m/s. With one relaxation time, the current's spin polarisation is 11%, in favour of the minority spin.", "The remaining notes are on the crystal's structure and ground state.", "DFT often gives a metal weak moments that the real one lacks, so this one's may not be real."]}, "run_times": {"this_property": ["r²SCAN single point with band energies, 19 runs (12 atoms, 300 k-points, spin-polarised): from 33 s (bands at 51 k-points) to 85 s (bands at 840 k-points) on 16 vCPUs (AMD EPYC), summing to 19 min.", "BoltzTraP2, band interpolation and Boltzmann transport, 5 runs (12 atoms): from 3 s (15 bands, 51 irreducible k-points) to 31 s (18 bands, 2,189 irreducible k-points) on 4 vCPUs (AMD EPYC), summing to 51 s.", "BoltzTraP2, band interpolation and Boltzmann transport (12 atoms, 18 bands, 6,293 irreducible k-points): 2.0 min on 32 vCPUs (AMD EPYC).", "Together these used 6.3 vCPU-hours."]}}